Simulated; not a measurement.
{"formula": "MgGaAlTe3Se", "space_group": "P1", "property": "Bader charges", "method": {"name": "r²SCAN+rVV10, with Bader's analysis of the density", "program": "our DFT code", "known_error": "In our tests on over 100 crystals, our DFT code's and VASP's mean charges of an element differed by 0.01 e in the median, and by about 0.3 e at most, in perchlorates, where our DFT code's match a calculation with all the electrons."}, "notes": ["A Bader charge is not an oxidation state: in a salt it's usually smaller, and in an alloy it also counts how the atoms share the space.", "Our own script averages the atoms' charges, and gives any maximum of the density on a bond between two like atoms of a non-metal or metalloid to those atoms.", "The values leave out spin–orbit coupling.", "The remaining notes are on the crystal's structure and ground state.", "The gap in r²SCAN+rVV10 is typically 20 to 30% too narrow, by our tests.", "With spin–orbit coupling a gap in r²SCAN+rVV10 is usually too narrow, so it needn't be nearer the real one than the gap without."], "structure": {"cell": {"a": 6.045, "b": 6.12, "c": 7.111, "alpha": 115.19, "beta": 113.92, "gamma": 90.94}, "sites": [["Mg", "1a", 0, 0, 0], ["Ga", "1a", 0.4735, 0.4727, 0.9912], ["Al", "1a", 0.2389, 0.712, 0.4775], ["Te", "1a", 0.0914, 0.5681, 0.7147], ["Te", "1a", 0.5966, 0.1132, 0.7126], ["Te", "1a", 0.8517, 0.858, 0.2654], ["Se", "1a", 0.377, 0.3757, 0.2534]], "relaxed_in": "r²SCAN+rVV10", "starting_structure": "a calculated one from the Open Quantum Materials Database"}, "values": {"mean_charges_e": {"Mg": 1.61, "Ga": 0.8, "Al": 2.05, "Te": -1.07, "Se": -1.26}, "mean_basin_volumes_Å3": {"Mg": 7.5, "Ga": 17.2, "Al": 7.9, "Te": 46.6, "Se": 39.4}}, "ground_state": {"method": "r²SCAN+rVV10", "program": "our DFT code", "energy_above_hull_meV_per_atom": 27, "magnetic_order": "none"}, "run_times": {"this_property": ["Our DFT code, r²SCAN+rVV10 single point with Bader charges (7 atoms, 180 k-points): 16 s on 16 vCPUs (AMD EPYC)."]}}